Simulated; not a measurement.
{"formula": "LiCm5S8", "space_group": "I-4", "property": "refractive index and optical absorption", "method": {"name": "r²SCAN by independent particles, moved to HSE06's gap, without excitons, local fields, phonons or spin–orbit coupling", "program": "dft", "known_error": "We have no test on magnets, and in our tests on 54 other crystals with direct gaps over 1.2 eV, it missed the refractive index measured below the gap by 3% on average."}, "notes": ["In a magnet one shift for all transitions is crude, and those within an ion's own shell, which colour many such crystals, are missing. If p, d or f levels of Cm form a band edge, spin–orbit coupling mixes them, which can brighten a weak or forbidden transition, though not one that parity forbids, and can shrink the spread between polarisations. r²SCAN misplaces the f levels of Cm, so the transitions from or to them are unreliable.", "Spin–orbit coupling, which is left out, narrows the band gap by an estimated 0.12 eV, and may move the onsets by as much.", "The onsets share the error of HSE06's gap. We have no test on such magnets, and in our tests on four magnetic dioxides of actinides HSE06 missed the measured gap by 0.3 eV on average.", "The remaining notes are on the crystal's structure and ground state.", "Nearly all the compounds of Cm from which the hull is built are copies of like elements' compounds, so a missing competing phase is likelier than usual.", "The gap in r²SCAN is typically 20 to 30% too narrow, by our tests.", "With spin–orbit coupling a gap in r²SCAN is usually too narrow, so it needn't be nearer the real one than the gap without.", "r²SCAN can choose the wrong magnetic order, or give one to a crystal that really has none."], "caution": "Some of these results are doubtful; see the notes after them.", "structure": {"cell": {"a": 8.429, "c": 8.514}, "sites": [["Li", "2a", 0, 0, 0], ["Cm", "2c", 0, 0.5, 0.25], ["Cm", "8g", 0.1314, 0.253, 0.6294], ["S", "8g", 0.0695, 0.3171, 0.9504], ["S", "8g", 0.0734, 0.1829, 0.3145]], "relaxed_in": "r²SCAN", "starting_structure": "a guess, made by putting other elements into another crystal's structure, with its cell estimated from like compounds, by learned potentials and a fit to DFT's volumes"}, "values": {"refractive_index_at_long_wavelengths": 2.73, "electronic_permittivity": 7.43, "refractive_index_at_589_nm": 2.93, "refractive_index_at_589_nm_by_polarisation": {"across c": 2.93, "along c": 2.95}, "birefringence_at_long_wavelengths": 0.025, "birefringence_at_589_nm": 0.025, "abbe_number": null, "onset_of_direct_absorption_at_1_per_μm_eV": 2.8, "onset_above_band_gap_eV": 0.36, "onset_of_direct_absorption_at_10_per_μm_eV": 3.23, "direct_absorption_at_589_nm_per_μm": 0, "efficiency_of_an_ideal_solar_cell_0.5_μm_thick_by_direct_absorption_percent": 8.0}, "ground_state": {"method": "r²SCAN", "program": "dft", "energy_above_hull_meV_per_atom": 15, "magnetic_order": "ferrimagnetic", "kind_of_order_is_decided_in_this_method": false}, "notes_on_the_results": {"notes": ["Every transition is moved up by 0.60 eV, which makes the least direct gap 2.44 eV, as in HSE06. That is also its band gap.", "The transition across r²SCAN's least direct gap, at Γ, is weak: its Kane energy 2|p|²/m is 0.44 eV, as a mean over polarisations (0.65 across c and 0.00 along c). The first transition at that point whose mean Kane energy is 1 eV or more lies 0.87 eV higher.", "Direct absorption that is under 1 per μm, but can still matter in a thick piece, begins at the least direct gap of 2.44 eV.", "Some polarisation reaches 1 per μm at 2.58 eV, and at 2.88 eV all of them do, a spread of 0.30 eV. By axis, it is first reached at 2.75 eV across c and 2.88 eV along c.", "Up to 9 eV, the mean ε₂, smoothed by 0.1 eV, has a peak of 10 at 6.3 eV.", "The mean index rises by 0.2095 from 656 to 486 nm, for an Abbe number of 9.2, which doesn't count, since the crystal absorbs at or near those wavelengths.", "Sunlight (AM1.5G) offers 7.0 mA/cm² above the band gap of 2.44 eV, of which a film 500 nm thick on a mirror, with no reflection at its front, absorbs 4.1. With only the radiative loss of a perfect absorber with that gap, a film's efficiency would be 8.0%.", "The order of its spins splits polarisations that the given structure makes alike, so the spread of the onsets is unsure, and the birefringence may owe something to that order.", "The remaining notes are on the crystal's structure and ground state.", "The magnetic order is undecided, since most of the net moment is that of Cm spins, alone or in chains or layers, on which the other spins' couplings largely cancel, and no order was obtained that differs only in that these alternate.", "In rougher runs, whose k-points may differ, another magnetic order lies only 1.7 meV per Cm above the one that is given, and has a gap in r²SCAN that is about 0.3 eV wider."]}, "run_times": {"this_property": ["HSE06 single point with band energies (14 atoms, 3×3×3 k-mesh, bands at 5 k-points, spin-polarised): 4.8 min on 16 vCPUs (Intel Xeon).", "r²SCAN single point with independent-particle optics, 2 runs (14 atoms, 6×6×6 k-mesh, spin-polarised): 83 s (1 k-point for the optics, 84 empty bands) and 22 min (118 empty bands, k·p interpolation between the k-points) on 16 vCPUs.", "Together these used 7.5 vCPU-hours."]}}